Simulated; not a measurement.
{"formula": "Ba5Al5Sb", "space_group": "P-6m2", "property": "optical response and colour of a metal", "method": {"name": "r²SCAN", "program": "dft", "known_error": "In our tests on 21 metals, its reflectance near 633 nm missed the measured one by 4 percentage points in the median, but by 19 to 28 in copper, TiN and AuAl₂, and in an earlier test by 38 in VN."}, "notes": ["The spectrum is that of independent particles, without local fields or spin–orbit coupling. The free electrons' damping isn't calculated, but taken as 0.1 eV. The transitions between bands are smeared by 0.1 eV, and their lifetimes, which would smooth peaks and dips, are left out.", "A reflectance is a flat surface's at normal incidence, and the colour is that of its mirror reflection in daylight. They and ε are means over polarisations. The film is free-standing and has that mean ε, and the sunlight is AM1.5G. The sphere is far smaller than the wavelength, and a value for a range is a mean over photon energy. The dip is the lowest clear local minimum from 390 to 750 nm, and its place is only rough."], "caution": "Some of these results are doubtful; see the notes after them.", "structure": {"cell": {"a": 6.05, "c": 11.221}, "sites": [["Ba", "1a", 0, 0, 0], ["Ba", "2h", "1/3", "2/3", 0.3234], ["Ba", "2i", "2/3", "1/3", 0.2153], ["Al", "2g", 0, 0, 0.3224], ["Al", "3k", 0.8229, 0.1771, 0.5], ["Sb", "1c", "1/3", "2/3", 0]], "relaxed_in": "r²SCAN", "starting_structure": "a calculated one, made by putting other elements into a structure from the Materials Project or the Crystallography Open Database and relaxing it with the learned potential PET-OMat"}, "values": {"unscreened_plasma_energy_of_free_electrons_eV": null, "polarisation_of_plasmon_and_onset": "none, as they are those of the mean ε", "lowest_plasmon_eV": null, "interband_onset_eV": null, "reflectance_percent": {"450 nm": 48, "550 nm": 47, "633 nm": 49, "650 nm": 49}, "permittivity_at_633_nm": {"ε1": 2.7, "ε2": 17}, "dip_in_reflectance": {"wavelength_nm": 520, "reflectance_percent": 46}, "interband_ε2": {"0.5 eV": 24, "0.75 eV": 14, "1 eV": 25, "1.25 eV": 28, "1.5 eV": 26, "2 eV": 17, "3 eV": 14, "5 eV": 4.0}, "colour_CIELAB": {"L*": 74, "a*": 2, "b*": -1, "C*": 2}, "sunlight_absorbed_by_an_opaque_piece_percent": 49, "daylight_through_a_10_nm_film_percent": 28, "width_of_hyperbolic_range_eV": 0.0, "absorption_of_a_small_sphere_in_water_um2_per_um3": {"400 to 700 nm": 16, "700 to 1350 nm": 4.5}, "mean_interband_ε2_from_800_to_2500_nm": 23}, "ground_state": {"method": "r²SCAN", "program": "dft", "energy_above_hull_meV_per_atom": 0, "magnetic_order": "none"}, "notes_on_the_results": {"notes": ["In this method it is a semimetal, whose few free carriers depend on how the Fermi level is smeared. Their plasma energy comes out about 1.0 eV (1.1 across c and 0.9 along c), which is too rough to count as a value, and the plasmon gets none either.", "Up to 8 eV, the mean ε₂ of the transitions between bands has a local peak of 28 at 1.2 eV. It is already over 1 at 0.3 eV, the lowest energy that is looked at, so no onset is given.", "At 633 nm, depending on the polarisation, it reflects 49% across c and 47% along c, a contrast of 2 points.", "The absorption of a small sphere of it in water has no strong, clear peak between 0.5 and 5 eV, but rises to 130 μm² per μm³ by 5 eV. The sphere's plasmon needs ε₁ near −3.5 and a small ε₂.", "From 2.86 eV to 3.32 eV, ε₁ is negative for one polarisation and positive for another. But to count as hyperbolic it has to be larger in size than ε₂ in both, and no such range is 0.05 eV wide. Within that stretch it comes nearest at 3.20 eV, where ε is −1.7 + 14i across c and 0.95 + 12i along c.", "The remaining notes are on the crystal's structure and ground state.", "The ground state's bands, in r²SCAN, touch or overlap only slightly, and that functional can close a real gap."]}, "run_times": {"this_property": ["r²SCAN single point with independent-particle optics (11 atoms, 196 k-points, 162 bands, k·p interpolation between the k-points): 2.1 min on 4 vCPUs (AMD EPYC)."]}}